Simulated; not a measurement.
{"material": "amorphous SiO₂/largely crystalline HfO₂ with an oxide layer of 50% In and 50% Li", "family": "dipole layers between amorphous silica and largely crystalline hafnia", "design": {"dopant": "Li", "codopant": "In", "share": 50}, "added_cations_1e14_per_cm2": {"In": 3.63, "Li": 3.63}, "method": "Learned potentials made this structure. NEP89 quenched the two films, and PET-MAD relaxed them, and then, with every mass set to 25 u, melted the middle of the stack at 5000 K, held it at 3200 K for 4.5 ps, cooled it to 1400 K in 9 ps and then to 100 K, and relaxed it. r²SCAN in our DFT code at 500 eV (PAW, Γ point, dipole correction) then relaxed it for up to 12 steps, towards 0.12 eV/Å. Atoms tagged 0 stayed where the potentials put them, and those tagged 2 moved as one body. The undoped stacks' and crystalline oxides' values were calculated beforehand in our DFT code, with the same PAW files. A threshold shift is the vacuum step of a blank, which is the same stack with a layer of HfO₂, less this stack's.", "check_against_measurements": {"summary": "This method missed its check against measured shifts twice. At first, against the stack with no layer, only three of La, Al, Y, Mg and Sc had the right sign, where four were asked. The blank was brought in after that, and Ti, Ta, Sr and three lanthanides were tried, the last with Y standing in for them in the melt. Differences between layers were then 0.32 V off (root mean square), where 0.25 was allowed and predicting no change gives 0.44. Against the blank, ten of the 11 shifts were too negative, and two of the three measured as positive weren't reproduced. The most negative shift was about twice the largest reported for it, and for the four new elements with negative measured shifts, differences were no better than predicting none. So the check supports a large change's direction, and not its size. Most measured doses are unknown, and two values are inferred from abstracts. The other elements, and the gap, thickness and energy, are unchecked.", "properties": {"threshold shift": {"bar": "missed, with differences between layers 0.32 V off, where 0.25 was allowed and predicting no change gives 0.44, and two of three measured positive shifts not reproduced", "least_change_taken_as_resolved": "0.75 V"}}}, "limits": "There is no silicon channel, gate metal or fixed charge, and the layer was put at the interface by hand. The potentials have no explicit long-range electrostatics. PET-MAD's energies favour large dipoles more than r²SCAN's do, so it probably exaggerates differences between layers. The slab's free faces can set its gap. The melt's height is fixed by an assumed volume for each oxide, which the added thickness mostly repeats.", "zero_of_the_shifts": "The blank only adds HfO₂ to HfO₂, which should shift nothing, yet its vacuum step lies 0.26 ± 0.05 V from that of the stack with no layer, for an unknown cause. So the zero of these shifts is unsure by about that much, and those from the blank were mostly more negative than the measured ones.", "cells": 127, "threshold_shift_V": {"mean": -0.662, "standard_error": 0.074}, "added_thickness_angstrom": {"mean": 1.673, "standard_error": 0.021}, "slab_gap_r2SCAN_plus_HSE06_opening_eV": {"mean": 4.267, "standard_error": 0.045}, "energy_per_cation_from_crystalline_oxide_eV": {"mean": -0.132, "standard_error": 0.031}, "single_cells_shifts_V": [-0.43, 0.28, -1.26, -2.14, -0.67, 0.36, -0.57, -2.27, -1.26, 0.46, -0.3, -0.64, -1.3, -0.57, 0.51, 0.05, -0.38, -0.81, 0.27, -0.13, -1.9, -0.73, -0.92, -0.81, -1.36, -0.09, -0.34, -1.6, -0.3, -0.13, -1.94, -1.43, -0.22, -0.24, -1.01, -1.3, -1.19, -1.49, 0.36, -2.02, -0.02, -0.88, -1.14, -1.46, -0.14, 0.81, -0.13, 0.21, -1.59, -0.14, -1.61, -1.27, -0.86, -0.97, -0.06, -1.47, -2.7, -1.26, -1.62, 1.22, 0.05, 0.46, -0.55, -2.15, -1.79, 0.7, -0.2, -0.62, -1.15, -0.43, -0.22, -1.2, -1.22, -0.34, -0.84, -1.85, -0.13, -0.84, -1.91, 0.16, 0.49, -1.11, -1.04, -1.66, -0.88, -0.12, 1.56, -0.47, -0.93, -0.09, -0.62, 0.49, 0.01, 0.18, -0.67, -1.5, 0.68, -0.35, -1.93, -0.93, -1.07, 0.12, -0.6, -0.53, -0.68, -0.33, -0.98, -1.67, -1.68, 0.44, -0.83, -1.14, -0.31, -0.69, -0.3, -1.15, -2.96, -0.14, -1.73, 0.14, 0.88, 0.89, -0.75, -0.78, 0.01, -0.82, 0.15], "report": "Means over 127 cells, each ± its standard error. Learned potentials melted, quenched and relaxed them, and r²SCAN relaxed their middles further.\nLeft out: 1 because an atom of the melt reached an outer face.\nThreshold shift from the blank: −0.66 ± 0.07 V. Single cells scatter by 0.83 V, with quartiles of −1.24, −0.67 and −0.12 V.\nThat is a dipole of −0.24 ± 0.03 D for each added cation, counted positive where the hafnia's side is positive.\nFrom the stack with no layer, the shift would be −0.39 ± 0.08 V. The check against measurements didn't settle which zero is better.\nFormal ionic charges on the same atoms, with no electronic screening, would give −1.23 ± 0.28 V from the blank.\nIn 4 of the cells, HSE06 at fixed atoms moves the shift by −0.03 ± 0.03 V. That isn't included.\nNo measured shift was compared for In.\nNo measured shift was compared for Li.\nIn: effective coordination number 4.6, with In–O bonds of 2.12 Å. Of its oxygens, 46% also bind Si and 62% Hf. Its depths have a standard deviation of 1.9 Å.\nLi: effective coordination number 3.1, with Li–O bonds of 1.96 Å. Of its oxygens, 61% also bind Si and 51% Hf. Its depths have a standard deviation of 2.8 Å.\nAgainst the stack with no layer, Si–O–Si bridges change by −2.5 ± 0.2 a cell, and oxygens on just one Si by +5.2 ± 0.4. Against the blank, whose HfO₂ itself opens about two bridges, they change by −0.5 ± 0.2 and +1.1 ± 0.4.\nThickness added to the stack with no layer: +1.67 ± 0.02 Å. The melt was held 1.71 Å taller, by an assumed 23.5 Å³ for each added cation with its oxygen, so this thickness mostly repeats an input.\nGap of the whole slab: 4.27 ± 0.04 eV, against 5.09 in the blank. It is r²SCAN's mean of 3.16 eV, plus the 1.11 eV that HSE06 adds in 4 of the cells.\nIn r²SCAN the highest filled state lies 94% on O, with 36% in the two unmelted outer layers. In r²SCAN the lowest empty state lies 54% on O, 33% on In, 7% on Hf, with 5% in the two unmelted outer layers. A state's shares are as our DFT code divides it among the atoms, and another division would give other shares.\nEnergy to take in a cation from In₂O₃ (space group 206, relaxed in r²SCAN in VASP) and Li₂O (space group 225, relaxed in r²SCAN in VASP): −0.13 ± 0.03 eV. It includes what the fast quench leaves in the glass.\nr²SCAN's root mean square force on the melted atoms was 0.19 eV/Å before it relaxed them. The largest force left in a cell has a median of 0.10 eV/Å, and is at most 0.87.", "run_times": ["melt and quench of 2 cells with the learned potential PET-MAD, 64 runs (160 atoms): 4,083 to 8,524 s each on 4 vCPUs (AMD EPYC).", "r²SCAN relaxation in our DFT code, 127 runs (160 atoms): 105 to 904 s each on 16 vCPUs (AMD EPYC, Intel Xeon).", "HSE06 single point in our DFT code, 4 runs (160 atoms): 442 to 1,433 s each on 16 vCPUs (AMD EPYC, Intel Xeon)."]}